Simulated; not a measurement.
{"formula": "K3NaHf2Se6", "space_group": "C2/m", "property": "effective masses", "method": {"name": "r²SCAN+rVV10 without spin–orbit coupling or phonons, as the bare bands' conductivity masses, averaged over each edge's carriers at 300 K", "program": "The DFT code and BoltzTraP2 26.3.1", "known_error": "In our tests against HSE06 with spin–orbit coupling, r²SCAN's mean masses were 8% off for the electrons of 12 semiconductors and 13% off for the holes of nine, which were mostly too light."}, "notes": ["A carrier's mass is the harmonic mean over directions.", "The distance to the next band is the least at one k-point, among the states within 0.1 eV of the edge.", "Coordinates of k are in the reciprocal axes of the conventional cell.", "The remaining notes are on the crystal's structure and ground state.", "The gap in r²SCAN+rVV10 is typically 20 to 30% too narrow, by our tests.", "With spin–orbit coupling a gap in r²SCAN+rVV10 is usually too narrow, so it needn't be nearer the real one than the gap without."], "values": {"electron_mass_mₑ": 0.98, "electron_masses_by_direction_mₑ": {"at 12° from the normal to the bc plane": 0.73, "along b": 1.1, "at 12° from c": 1.3}, "electron_density_of_states_mass_mₑ": 1.3, "effective_density_of_conduction_states_at_300_K_per_cm3": 3.7e+19, "conduction_bottom_at": "zone-boundary point k = (0, 1, 0)", "distance_to_the_next_conduction_band_eV": 0.1, "hole_mass_mₑ": 0.81, "hole_masses_by_direction_mₑ": {"along a": 0.49, "along b": 0.69, "normal to the ab plane": 4.5}, "hole_density_of_states_mass_mₑ": 1.3, "effective_density_of_valence_states_at_300_K_per_cm3": 3.7e+19, "valence_top_at": "Γ", "distance_to_the_next_valence_band_eV": 0.0}, "structure": {"cell": {"a": 6.997, "b": 12.127, "c": 7.838, "beta": 107.31}, "sites": [["K", "2a", 0, 0, 0], ["K", "4g", 0, 0.3445, 0], ["Na", "2d", 0, 0.5, 0.5], ["Hf", "4h", 0, 0.1681, 0.5], ["Se", "4i", 0.2051, 0, 0.6969], ["Se", "8j", 0.251, 0.1813, 0.2977]], "relaxed_in": "r²SCAN+rVV10", "starting_structure": "a calculated one from the Open Quantum Materials Database"}, "ground_state": {"method": "r²SCAN+rVV10", "program": "dft", "energy_above_hull_meV_per_atom": 0, "magnetic_order": "none"}, "run_times": {"this_property": ["r²SCAN+rVV10 single point with band energies, 6 runs (12 atoms, 30 k-points): from 5 s (bands at 55 k-points) to 48 s (bands at 320 k-points) on 16 vCPUs, summing to 2.1 min.", "BoltzTraP2, band interpolation and Boltzmann transport (12 atoms, 6 bands, 696 irreducible k-points): 35 s on 4 vCPUs (AMD EPYC).", "Together these used 36 vCPU-minutes."]}}